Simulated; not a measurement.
{"property": "core-level binding energies and their shifts (XPS)", "surface": "Si₀.₅Ge₀.₅(100)-(2×1), with one Cl on each dimer atom", "species": "AlEt3 (triethylaluminium), after a reaction on the surface. It is split into C4H10AlCl (with Cl from the slab, with no bond to the surface) and C2H5 (bonded to the surface's Si). Within the adsorbate 1 Al–C bond opened. Within the slab 1 Si–Cl bond opened.", "structure_from": "r²SCAN+rVV10 in our DFT code relaxed it, after a search with a learned potential. That search was for the whole adsorbate and met this product on the way, so other products may lie lower, and the barrier to it wasn't calculated. In that functional it lies at -1.85 eV from the clean slab and the free adsorbate.", "series": ["Core levels of the products of the adsorption of compounds of Al on Si₀.₅Ge₀.₅(100)-(2×1), with one Cl on each dimer atom, changing the ligands", "Core levels of the products of the adsorption of AlEt3 on the Cl-ended (100) faces of Si and Ge, changing the share of Ge", "Core levels of the products of the adsorption of AlEt3 on Si₀.₅Ge₀.₅(100), changing how the surface is ended"], "slab": "The slab was cut from the bulk crystal, with 7 atomic layers and an H-capped back. The lowest 2 layers and their H are held. Here its cell has 28 Si, 28 Ge, 31 H, 8 Cl, Al and 6 C in all, on 1.22 nm², which makes 0.82 of the added species per nm². The alloy is one random arrangement, with each layer half Ge and every dimer Si–Ge, whereas Ge gathers at a real face.", "definition": "A binding energy is the energy that takes one electron out of that atom's core shell, with the other electrons relaxed and the nuclei held, as in the main line of an X-ray photoelectron spectrum (XPS). It counts from the clean face's vacuum level, with the substrate's own lines held where they are on the clean face, as spectra are aligned in practice. A measured spectrum counts from the sample's Fermi level, and so lies several eV lower, so it's the distances between the lines here, the substrate's included, that compare with one. A shift is this line less the other, so that a positive one is a higher binding energy. Its initial-state part is the change in the depth of the shell's Kohn–Sham level without a hole, and its final-state part is the rest, which is negative where the hole is better screened. Satellites, multiplets and vibrations are left out.", "method": "Plane-wave PAW DFT in VASP 6.6.1, in r²SCAN, HSE06 and PBEsol, all on that one structure, with a cutoff of 450 eV, real-space projectors, Gaussian smearing of 0.05 eV, a shifted 2×2 mesh, and the Coulomb kernel cut off across the vacuum. The PAW files are Si_GW, Ge_d, H, Cl_GW, Al_GW and C. Each energy is the difference of two self-consistent total energies, with and without the hole (ΔSCF). The hole is spherical and has no spin, and the rest of the core is frozen. The runs have no spin. The electron leaves the slab. Our own classical correction turns the thin slab, with a hole in every cell, into a thick solid with one hole. It treats the hole as a charge in a layered dielectric (after Komsa and Pasquarello, Phys. Rev. Lett. 110, 095505, 2013), whose permittivity is the slab's own answer to a field in r²SCAN. With a hole the bands' fillings are held, with few or no empty bands, so VASP's warnings of too few bands and of their order are expected. The energy is minimised until a step gains under 3 meV, or for at most 16 steps (twice, if those still gain over 30), in PBEsol from the ground state's orbitals, and then in each other functional from the last one's. That aims at the state which grows out of the ground state, though where the hole pulls an empty level down, electrons can drift into it. Ge's 3d shell is in the valence, so a hole in its 3p shell stands in for one in 3d. HSE06 took one point of that mesh, plus r²SCAN's change from there to the whole mesh. Charges are Bader's, from critic2, and count the hole's own. They're only a rough guide to a shift, since a hole makes its atom's basin swell, and the border between two atoms of one element moves easily. So a species' gain of Bader electrons overstates what the hole draws from the slab, most of all where its atom is bonded to the surface. A bond here is a distance within about 0.4 Å of the sum of two covalent radii. For H that is 0.3 Å, so a line's fragment may be named without an H that bridges to the surface.", "scale": "The calculation gives only differences, so each functional is made to match one measured line of each element, which no shift depends on: Al 2p3/2 at 72.7 eV from the Fermi level in aluminium (as given by Preobrajenski et al., 2021), with HSE06 made to match r²SCAN on AlCl3 gas instead; C 1s at 290.84 eV in CH4 gas (as given by Wang and Chong, 2025); Si 2p3/2 at 107.1 eV in SiH4 gas (our estimate from the 107.3 eV that Ozaki et al., 2016 give for Si 2p, which we take for the doublet's centre); Cl 2p3/2 at 207.39 eV in HCl gas (as given by Beach, 1985); Ge 3d5/2 at 36.85 eV in GeH4 gas (our estimate from the unresolved doublet's 36.9 eV in Perry and Jolly, 1973, on a later calibration). ", "known_errors": "Our lab check was on bare and ended faces of Si, Ge, diamond and SiC, small organic molecules on Si and Ge, and bare III–V faces. r²SCAN missed 31 measured shifts between two lines of one element in one sample by 0.12 eV on average, or 25% of their mean size (HSE06 by 0.12 eV and PBEsol by 0.14 eV), and by 0.6 at most, and had the right sign in 24 of the 25 of 0.2 eV or more. It missed 6 distances between lines of unlike elements by 0.17 eV on average, or 0.06% (HSE06 by 0.16 eV and PBEsol by 0.24 eV), and by 0.3 at most. In a change of those from one species or surface to another it missed by 0.23 eV, or 25% of the changes' mean size. That met our own marks. It had no case like this one, with such a species on this sort of substrate, so these values' errors may be larger. The scale of Al is set in a metallic crystal, and carries over to other materials less well. On such scales r²SCAN's binding energies of gases were off from measurements by -0.1 to +0.1 eV for Sn, -1.2 to -0.3 eV for Ti, -1.1 to -0.3 eV for Cr, +0.3 to +0.4 eV for Fe and +0.2 to +0.9 eV for Co (at most 0.3%), and no other element was tested. A distance between such a line and another element's has that error too, and shifts between like compounds should be surer. On the molecules by which we chose the PAW files, r²SCAN's shifts differed on average from those of all-electron PySCF, whose whole core relaxes, by 0.15 eV for Al (6%; 6 molecules; 0.09 eV in the final-state part alone), 0.05 eV for C (1%; 10 molecules; 0.03 eV in the final-state part alone), 0.18 eV for Si (7%; 6 molecules; 0.11 eV in the final-state part alone), 0.09 eV for Cl (3%; 7 molecules; 0.03 eV in the final-state part alone) and 0.04 eV for Ge (1%; 5 molecules; 0.10 eV in the final-state part alone). In tests on a few insulators and semiconductors, a line moved by 0.03 eV on average and 0.16 at most with the holes twice as far apart, at the same coverage (21 holes, in PBEsol); by 0.03 eV on average and 0.10 at most with a thicker slab (9 holes, in PBEsol); by 0.01 eV on average and 0.08 at most with a finer k-mesh (15 holes, in PBEsol); by 0.03 eV on average and 0.13 at most with a cutoff of 600 eV and exact projectors (9 holes, in r²SCAN). Between our thin slabs of one compound, the distance of the substrate's own lines from each other varies by up to about 0.4 eV (0.7 in SrTiO₃). No shift of a surface species from a free molecule was checked against measurements, and such a one also has the error of the face's vacuum level. The lines are for this coverage, and include the field of the species in the other cells. In three PBEsol tests outside metals, a quarter of the coverage moved a line by 0.14 to 0.37 eV, or 14 to 27% of the species' change to the vacuum level. A line also depends on its structure: bonds 0.02 Å shorter moved one molecule's Hf 4f by 0.22 eV.", "substrate": {"about": "Its own lines are of a hole on one atom near the clean slab's middle, which is only 6 Å under its outermost atoms, moved by their initial-state shifts to the mean of that element's atoms there.", "binding_energy_eV": {"Si 2p3/2": {"r²SCAN": 105.31, "HSE06": 105.43, "PBEsol": 105.36}, "Ge 3d5/2": {"r²SCAN": 34.98, "HSE06": 35.11, "PBEsol": 34.96}}, "standard_deviation_of_those_atoms'_levels_in_r²SCAN_eV": {"Si": 0.14, "Ge": 0.1}, "electronic_permittivity_in_the_slab's_middle_in_r²SCAN": 12.6, "change_of_the_vacuum_level_from_the_clean_face's_in_r²SCAN_eV": 0.08}, "lines": [{"line": "Al 2p3/2", "atom": "Al1", "which_is": "Al in C4H10Al, bonded to 2 C, and to Cl of the surface", "atoms_like_it_with_itself": 1, "bond_lengths_ang": {"C": [1.96, 1.96], "surface Cl": [2.14]}, "height_over_the_clean_face's_outermost_heavy_atom_ang": 2.3, "binding_energy_eV": {"r²SCAN": 78.5, "HSE06": 78.49, "PBEsol": 78.38}, "shifts": [{"from": "free AlEt3's Al bonded to 3 C", "eV": {"r²SCAN": -0.41, "HSE06": -0.39, "PBEsol": -0.5}, "initial-state_part_in_r²SCAN_eV": 0.92, "final-state_part_in_r²SCAN_eV": -1.33}], "in_r²SCAN": {"bader_charge_without_and_with_the_hole_e": [2.26, 2.26], "species'_gain_of_bader_electrons_with_the_hole": 0.39, "correction_for_the_hole's_images_already_included_eV": 3.26}}, {"line": "C 1s", "atom": "C2", "which_is": "C in C2H5, bonded to 2 H and C, and to Si of the surface", "atoms_like_it_with_itself": 1, "bond_lengths_ang": {"H": [1.09, 1.1], "C": [1.52], "surface Si": [1.87]}, "height_over_the_clean_face's_outermost_heavy_atom_ang": -0.2, "binding_energy_eV": {"r²SCAN": 289.29, "HSE06": 289.35, "PBEsol": 289.3}, "shifts": [{"from": "free AlEt3's C bonded to 2 H, C and Al", "eV": {"r²SCAN": -0.07, "HSE06": -0.04, "PBEsol": -0.18}, "initial-state_part_in_r²SCAN_eV": 1.83, "final-state_part_in_r²SCAN_eV": -1.9}], "in_r²SCAN": {"bader_charge_without_and_with_the_hole_e": [-0.71, -1.43], "species'_gain_of_bader_electrons_with_the_hole": 0.31, "correction_for_the_hole's_images_already_included_eV": 2.78}}, {"line": "C 1s", "atom": "C3", "which_is": "C in C4H10Al, bonded to 2 H, C and Al", "atoms_like_it_with_itself": 2, "bond_lengths_ang": {"H": [1.1, 1.1], "C": [1.53], "Al": [1.96]}, "height_over_the_clean_face's_outermost_heavy_atom_ang": 3.0, "binding_energy_eV": {"r²SCAN": 288.35, "HSE06": 288.41, "PBEsol": 288.48}, "shifts": [{"from": "free AlEt3's C bonded to 2 H, C and Al", "eV": {"r²SCAN": -1.01, "HSE06": -0.98, "PBEsol": -1.0}, "initial-state_part_in_r²SCAN_eV": 0.19, "final-state_part_in_r²SCAN_eV": -1.2}], "in_r²SCAN": {"bader_charge_without_and_with_the_hole_e": [-0.67, -1.35], "species'_gain_of_bader_electrons_with_the_hole": 0.14, "correction_for_the_hole's_images_already_included_eV": 3.4}}, {"line": "C 1s", "atom": "C4", "which_is": "C in C2H5, bonded to 3 H and C", "atoms_like_it_with_itself": 1, "bond_lengths_ang": {"H": [1.09, 1.09, 1.09], "C": [1.52]}, "height_over_the_clean_face's_outermost_heavy_atom_ang": 0.1, "binding_energy_eV": {"r²SCAN": 289.72, "HSE06": 289.75, "PBEsol": 289.65}, "shifts": [{"from": "free AlEt3's C bonded to 3 H and C", "eV": {"r²SCAN": -0.63, "HSE06": -0.6, "PBEsol": -0.72}, "initial-state_part_in_r²SCAN_eV": 1.08, "final-state_part_in_r²SCAN_eV": -1.71}], "in_r²SCAN": {"bader_charge_without_and_with_the_hole_e": [0.01, -1.09], "species'_gain_of_bader_electrons_with_the_hole": 0.18, "correction_for_the_hole's_images_already_included_eV": 2.83}}, {"line": "C 1s", "atom": "C5", "which_is": "C in C4H10Al, bonded to 3 H and C", "atoms_like_it_with_itself": 2, "bond_lengths_ang": {"H": [1.09, 1.09, 1.09], "C": [1.53]}, "height_over_the_clean_face's_outermost_heavy_atom_ang": 2.7, "binding_energy_eV": {"r²SCAN": 289.16, "HSE06": 289.17, "PBEsol": 289.18}, "shifts": [{"from": "free AlEt3's C bonded to 3 H and C", "eV": {"r²SCAN": -1.19, "HSE06": -1.18, "PBEsol": -1.19}, "initial-state_part_in_r²SCAN_eV": 0.03, "final-state_part_in_r²SCAN_eV": -1.22}], "in_r²SCAN": {"bader_charge_without_and_with_the_hole_e": [0.03, -1.09], "species'_gain_of_bader_electrons_with_the_hole": 0.1, "range_of_the_like_atoms'_initial-state_shifts_from_this_one_eV": [0.0, 0.05], "correction_for_the_hole's_images_already_included_eV": 3.36}}, {"line": "Si 2p3/2", "atom": "Si6", "which_is": "surface Si bonded to Si and 2 Ge, and to C of the species", "atoms_like_it_with_itself": 1, "bond_lengths_ang": {"Si": [2.37], "Ge": [2.4, 2.44], "species C": [1.87]}, "height_over_the_clean_face's_outermost_heavy_atom_ang": -2.0, "binding_energy_eV": {"r²SCAN": 105.33, "HSE06": 105.47, "PBEsol": 105.36}, "shifts": [{"from": "the substrate's own line", "eV": {"r²SCAN": 0.02, "HSE06": 0.03, "PBEsol": -0.01}, "initial-state_part_in_r²SCAN_eV": -0.19, "final-state_part_in_r²SCAN_eV": 0.21}], "in_r²SCAN": {"bader_charge_without_and_with_the_hole_e": [1.06, -0.23], "correction_for_the_hole's_images_already_included_eV": 2.62}}, {"line": "Cl 2p3/2", "atom": "Cl7", "which_is": "surface Cl bonded to Al of the species", "atoms_like_it_with_itself": 1, "bond_lengths_ang": {"species Al": [2.14]}, "height_over_the_clean_face's_outermost_heavy_atom_ang": 2.2, "binding_energy_eV": {"r²SCAN": 203.63, "HSE06": 203.6, "PBEsol": 203.64}, "in_r²SCAN": {"bader_charge_without_and_with_the_hole_e": [-0.82, 0.0], "correction_for_the_hole's_images_already_included_eV": 3.26}}], "agreement_of_the_functionals": {"shifts_whose_sign_they_agree_on": 4, "shifts_whose_sign_they_disagree_on": 0, "other_shifts_within_0.1_eV_of_zero_in_one_or_more": 2, "their_mean_span": "0.07 eV, or 13% of the shifts' mean size"}, "clean_face's_top_atoms'_binding_energies_in_r²SCAN_eV": ["Cl bonded to Ge, 0.1 Å deep: 204.16", "Si bonded to Cl and 3 Ge, 2.0 Å deep: 106.12", "Cl bonded to Si, 0.1 Å deep: 204.76", "Si bonded to Cl, Si and 2 Ge, 2.1 Å deep: 106.08", "Si bonded to Cl, 2 Si and Ge, 2.1 Å deep: 106.07"], "structure": {"about": "In Å, with z along the outward normal. The atoms with lines are numbered, and the rest of the species and the slab's nearest atoms follow.", "cell_ang": [[11.067, 0.0, 0.0], [0.0, 11.067, 0.0], [0.0, 0.0, 26.0]], "atoms": ["Al1 0.00 0.00 0.00", "C2 -2.01 3.28 -2.50", "C3 1.47 1.08 0.72", "C4 -3.05 4.36 -2.28", "C5 2.89 0.62 0.37", "Si6 -1.72 2.93 -4.32", "Cl7 0.41 -2.09 -0.12", "C -2.80 -0.44 0.84", "C -1.90 0.46 -0.02", "H -3.86 -0.18 0.75", "H -2.69 -1.49 0.56", "H -2.54 -0.37 1.90", "H -2.03 1.51 0.28", "H -2.25 0.41 -1.06", "H 3.08 0.68 -0.71", "H 3.66 1.22 0.86", "H 3.06 -0.42 0.66", "H 1.35 1.07 1.81", "H 1.33 2.12 0.42", "H -3.21 4.55 -1.21", "H -2.75 5.31 -2.73", "H -4.02 4.08 -2.70", "H -1.04 3.55 -2.06", "H -2.32 2.33 -2.04", "Si -0.84 4.68 -5.64", "Ge -3.56 1.97 -5.53", "Ge -0.03 1.17 -4.47", "Cl 0.73 0.75 -2.41", "Cl -5.34 6.60 -2.25", "Cl -2.27 -2.23 -2.47", "Cl 0.43 -4.91 -2.39", "Cl -5.08 0.56 -2.35", "Cl 3.21 3.41 -2.42", "Cl -7.92 9.07 -2.56", "Ge -5.62 6.81 -4.38"]}, "run_times": ["the ground state of a slab in VASP, in PBEsol and then r²SCAN, with its answer to a field (102 atoms): 1,165 s on 16 vCPUs (Intel Xeon).", "the ground state of a slab in VASP, in PBEsol and then r²SCAN and then HSE06 (102 atoms): 2,161 s on 16 vCPUs (AMD EPYC).", "a core hole of a slab in VASP, in PBEsol and then r²SCAN, 7 runs (102 atoms): 353 to 646 s each on 16 vCPUs (AMD EPYC, Intel Xeon).", "a core hole of a slab in VASP, in PBEsol and then r²SCAN and then HSE06, 7 runs (102 atoms): 750 to 1,375 s each on 16 vCPUs (AMD EPYC, Intel Xeon)."]}